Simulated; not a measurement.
{"formula": "MgSeO4", "space_group": "Cmcm", "property": "point defect", "of": {"defect": "Li on Mg's site"}, "method": {"name": "DD-RSH-CAM supercell at one k-point, with the atoms held where r²SCAN left them after a search in PBEsol, and corrected for its size", "program": "VASP 6.6.1, with our DFT code for the band gap and the permittivities, and pydefect 0.10.1 for the correction", "known_error": "Four deep acceptors' levels were 0.4 to 1.2 eV deeper than measured."}, "notes": ["Charges from +1 to −1 were calculated, in a supercell of 96 atoms whose images lie 10.9 Å apart. There, at one mean-value k-point, away from Γ, VASP relaxed twelve defect structures with PBEsol, and then, with r²SCAN, the best at each charge that the defect held. A relaxation stops, often at its first step in the second functional, once it is predicted to gain under 4 meV more in the first or 8 meV in the second, and that gain is counted. One that runs out of steps may have up to 50 meV left. The size correction (after Kumagai and Oba) uses a static permittivity of 5.5 to 9.4 by axis.", "Only the nearest neighbours are listed, so longer bonds may be left out.", "In our tests on nine oxides of Zn, Cd or main-group metals, DD-RSH-CAM's gap was always wider than the measured one, by 0.7 eV on average. So this gap may be too wide, and levels may lie nearer one edge or both than is given.", "The remaining notes are on the crystal's structure and ground state.", "The gap in r²SCAN is typically 20 to 30% too narrow, by our tests."], "caution": "Some of these results are doubtful; see the notes after them.", "structure": {"cell": {"a": 5.441, "b": 8.197, "c": 6.504}, "sites": [["Mg", "4a", 0, 0, 0], ["Se", "4c", 0, 0.3517, 0.25], ["O", "8f", 0, 0.2444, 0.0406], ["O", "8g", 0.2472, 0.4717, 0.25]], "relaxed_in": "r²SCAN", "starting_structure": "a calculated one from the Materials Project"}, "values": {"host_band_gap_eV": 8.07, "stable_charges": [0, -1], "further_charges_may_be_stable": true, "transition_levels": [{"charges": "0/-1", "above_valence_band_eV": 2.82, "below_conduction_band_eV": 5.24}]}, "ground_state": {"method": "r²SCAN", "program": "our DFT code", "energy_above_hull_meV_per_atom": 0, "magnetic_order": "none"}, "notes_on_the_results": {"notes": ["VASP then ran DD-RSH-CAM on three of the defect's structures and on the perfect cell, with the atoms held. Those are the states that were stable in r²SCAN or might become so, and the hybrid hasn't tested any other charge. The valence-band top is the perfect cell's highest level, moved by r²SCAN's step from its k-point to the true top, and the gap of 8.1 eV is DD-RSH-CAM's by our DFT code. DD-RSH-CAM's share of exact exchange falls from 100% at short range to 36% at long range, which is the inverse of the crystal's electronic permittivity, and is half way between at 0.3 Å.", "As the Fermi level rises through the gap, the defect's charge goes from 0 to −1. (0/−1) lies 2.82 eV above the valence-band top and 5.24 eV below the conduction-band bottom. No positive state was found to be stable in the gap (but no starting structure put a second hole into the first one's distortion).", "Counting from the valence-band top, the study from r²SCAN's energies, in HSE06's gap of 5.3 eV, has (0/−1) at 1.65 eV. That puts (0/−1) 3.69 eV below HSE06's conduction-band bottom. That study's energy at a charge of 0 isn't plain r²SCAN's, whose self-interaction tends to spread a carrier. The trapped hole's energy is taken from its orbital, as calculated in the same structure without that carrier.", "At a charge of −1, it has 6 O at 2.02 to 2.21 Å, where Mg had 6 O at 2.02 to 2.14 Å. At a charge of 0, with one unpaired electron and 81% of the atoms' spin on one O, it has 6 O at 1.90 to 2.29 Å, where Mg had 6 O at 2.02 to 2.14 Å.", "At a charge of 0, DD-RSH-CAM leaves a force of 1.6 eV/Å, net of any in the perfect cell, on an atom, so that state might gain up to some tenths of an eV by relaxing. With self-interaction taken out, the study in r²SCAN traps a hole 1.65 eV from the valence-band top, at a charge of 0. Methods can differ by half an eV or more on such a carrier, even on one structure.", "At a charge of +1, r²SCAN's own state would be stable. It is left out, since this method can't put a further hole's energy on the same footing as the trapped first one's, so the defect may well turn positive."]}, "run_times": {"this_property": ["Our DFT code, r²SCAN DFPT permittivity and Born charges with their ground state (12 atoms, 60 k-points, further k-points of its own for the field's response): 11 s on 16 vCPUs (AMD EPYC).", "Our DFT code, RPA@r²SCAN dielectric matrix at one q-point with its ground state (12 atoms, 4 k-points, 1,302 empty bands, 150 eV screening cutoff): 24 s on 16 vCPUs (AMD EPYC).", "Our DFT code, DD-RSH-CAM single point (12 atoms, 45 k-points): 23 s on 16 vCPUs (AMD EPYC).", "Our DFT code, DD-RSH-CAM's screened stand-in single point with band energies (12 atoms, 45 k-points, bands at 2 k-points): 32 s on 16 vCPUs (AMD EPYC).", "Our DFT code, r²SCAN single point (12 atoms, 60 k-points): 7 s on 4 vCPUs (AMD EPYC).", "Our DFT code, HSE06 single point with band energies (12 atoms, 45 k-points, bands at 2 k-points): 25 s on 16 vCPUs (AMD EPYC).", "Our DFT code, r²SCAN single point with band energies (12 atoms, 180 k-points, bands at 4 k-points): 11 s on 4 vCPUs (AMD EPYC).", "Our DFT code, r²SCAN DFPT Γ-point phonons, permittivity and Born charges with their ground state (12 atoms, 60 k-points, further k-points of its own for the field's response): 22 s on 16 vCPUs (AMD EPYC).", "pydefect, finite-size charge corrections, 19 runs: 2 to 4 s each on 4 vCPUs (AMD EPYC), summing to 55 s.", "Its runs, timed or not, include those on the perfect crystal, and the semilocal search for the defect's structures."]}}